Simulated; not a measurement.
{"property": "binding of a point defect to a dislocation", "host": "SiC", "host_structure": "4H", "dislocation": "basal 90° Shockley partial", "burgers_vector": "1/3⟨1-100⟩, 1.78 Å long", "line": "⟨11-20⟩", "glide_plane": "(0001)", "core": "Si core", "form": "glide set, with the double-period reconstruction", "defect": "Cr in place of Si", "series": ["Substitutes for Si, and its vacancy, at the basal 90° Shockley partial (Si core; double period) in 4H-SiC, by defect", "Cr in place of Si at the dislocations of 4H-SiC, by dislocation"], "definition": "The defect's energy in the perfect crystal less that at its best place found at the core, each over the same cell without it, so that a positive value means attraction. The defect is defined by the atoms added and removed, and may take any shape. The main value has the Fermi level at the middle of each method's own gap, and on each side the charge that HSE06 makes stable there, among those found. The cores' own bands keep their filling.", "cell": "A periodic cell of 896 atoms, 12.3 Å long along the line, has two straight dislocations of opposite sign, joined by a ribbon of single Shockley stacking fault. Each lies 19 Å from the nearest other, and the cell was strained to cancel its mean stress, except along the line. The two cores are chemically unlike. One dislocation takes the defect.", "method": "Plane-wave PAW DFT in our DFT code, at 0 K, with no vibrations or spin–orbit coupling. Every run has a cutoff of 330 eV (the middle of its fade, and below the program's default for many elements) and Gaussian smearing of 0.01 eV. r²SCAN relaxed the structures, at its own lattice. The values in HSE06 and a dielectric-dependent r²SCAN hybrid (15.1% exact exchange, which is 1/ε∞ in r²SCAN) are single points on those. Each supercell's energy follows our DFT code's search for lower electronic states, magnetic ones included. The reference is a perfect supercell of 896 atoms with the same length along the line. Forces are under 0.02 eV/Å, at the k-point (¼, ¼, ¼). Charged cells have Kumagai and Oba's correction, with r²SCAN's static permittivity (a mean of 10.0), and the two cells are aligned by the potential at the atoms farthest from the cores. A charge counts only where our own test finds its carriers bound to the defect, and not spread through the cell or along a core. A carrier that only a hybrid's own relaxation would trap is missed.", "search": "At the core the learned potential PET-OMat made 64 relaxations, from unlike sites and from random leaps. At each charge of the main search another learned potential relaxed 44 starts. DFT relaxed 17 structures: the lowest of those and some sites picked for their strain or bonding, and at other charges its own lowest. The perfect crystal was searched likewise, with 10 in DFT.", "known_errors": "This kind of calculation missed its small check against measurements. In Si, r²SCAN binds neutral O 44% and neutral B 90% more strongly than measured, and neutral Au 53% more weakly, though measurements average over sites. A weaker check of sites, mostly against images of nitride alloys, passed with 9 of 10: in eight cases in GaN, AlN and diamond (four from one experiment) r²SCAN puts the solute on the observed side of the core, as its size alone would, and in GaN it picks the dislocation that gathers more Al, but not the one that gathers more Mg. Binding energies in other hosts, and the charge levels, are unchecked. In 15 repeats, a cell with 1.8 times the atoms changed r²SCAN's binding by 0.025 eV (3%) on average, and by up to 0.08 eV (20%) for a charged dopant in GaAs. In 5, a longer line changed it by 0.016 eV (1%) on average. In 29 random cases, two searches from different seeds, one twice as wide and neither with exchanges of atoms, gave main values within 0.05 eV in 25. For a vacancy and an interstitial in SiC they differed by 0.6 and 0.7 eV (19 and 66%). In 6 cases the energy at some charge differed by over 0.1 eV, so the other charges and the levels are less sure. On 67 bindings in 14 semiconductors, r²SCAN in VASP differed by 0.024 eV (2%) on average, and at most by 0.18 eV (43%), for Cu in InP. That leaves out five in which VASP ended in another spin state, and those in which it gave no value. In 58 tests of r²SCAN, PBEsol and RPBE on small cells, these settings gave forces within 0.5% of those at 600 eV with the default cores.", "charge": {"at_the_core": 0, "in_the_perfect_crystal": 0}, "binding_energy_eV": {"r²SCAN": 0.62, "HSE06": 0.62, "dielectric-dependent r²SCAN hybrid": 0.6}, "agreement": "All find attraction. They span 0.02 eV, or 3% of their mean size.", "by_charge": {"+2": {"r²SCAN at the core": "3 C at 1.95–2.01 Å, 2.0 μB, but not stable while the clean core is neutral, so the core itself may hold these carriers", "r²SCAN in the perfect crystal": "4 C at 1.85–1.87 Å, 0.0 μB, and metastable, as freeing carriers to a band gains 0.38 eV"}, "+1": {"r²SCAN at the core": "3 C at 1.97–2.02 Å, 3.0 μB", "r²SCAN in the perfect crystal": "4 C at 1.90–1.91 Å, 1.0 μB", "binding_eV": {"r²SCAN": 1.62, "HSE06": 2.08}}, "0": {"r²SCAN at the core": "3 C + 1 Si at 1.91–2.43 Å, 2.0 μB", "r²SCAN in the perfect crystal": "4 C at 1.95–1.96 Å, 2.0 μB", "binding_eV": {"r²SCAN": 0.62, "HSE06": 0.62}}, "−1": {"r²SCAN at the core": "4 C at 2.03–2.10 Å, 3.0 μB", "r²SCAN in the perfect crystal": "4 C at 2.00–2.02 Å, 3.0 μB", "binding_eV": {"r²SCAN": 1.25, "HSE06": 1.33}}, "−2": {"r²SCAN at the core": "4 C at 2.06–2.17 Å, 4.0 μB, but not stable while the clean core is neutral, so the core itself may hold these carriers", "r²SCAN in the perfect crystal": "4 C at 2.03–2.06 Å, 4.0 μB, and metastable, as freeing carriers to a band gains 0.13 eV"}}, "charge_levels": {"about": "Transitions between the charges that count, in eV above the perfect crystal's valence edge, so with no shallow, hydrogen-like ones. HSE06 has only the charges that r²SCAN makes stable in or near its gap, at the core or in the crystal. The core's are given only within the window in which the clean core stays neutral, as judged by the clean array's bands and by opening a bond to trap two carriers.", "r²SCAN": {"crystal's_gap": 2.61, "in_the_perfect_crystal": {"0/−1": 2.19}, "window": [0.48, 2.4], "at_the_core": {"+1/0": 0.98, "0/−1": 1.57}, "binding_eV_with_the_Fermi_level_at_the_window's_ends": [1.13, 1.25]}, "HSE06": {"crystal's_gap": 3.14, "in_the_perfect_crystal": {"+1/0": 0.01, "0/−1": 2.36, "−1/−2": 3.04}, "window": [0.6, 2.91], "at_the_core": {"+1/0": 1.47, "0/−1": 1.65}, "binding_eV_with_the_Fermi_level_at_the_window's_ends": [1.49, 1.33]}}, "by_place": {"about": "r²SCAN's binding at each unlike place that it relaxed, with the charge 0 there and in the perfect crystal. The crystal has hexagonal and cubic sites, and the reference is the lower, so a place of the other sort includes their difference.", "columns": ["x from the core's middle (Å)", "y", "the clean site's volume (% over the crystal's)", "nearest atoms", "binding (eV)"], "rows": [[-0.2, 0.6, 11.0, "3 C + 1 Si at 1.91–2.43 Å", 0.62], [0.3, 0.6, 11.1, "3 C + 1 Si at 1.91–2.44 Å", 0.56], [0.1, -2.0, 8.1, "4 C at 1.99–2.03 Å", 0.52], [2.5, 0.6, 12.3, "3 C + 1 Si at 1.91–2.42 Å", 0.32], [-2.4, 0.6, 14.5, "3 C + 1 Si at 1.91–2.41 Å", 0.21], [1.8, 3.0, -5.3, "4 C at 1.92–1.94 Å", -0.02], [5.4, 10.5, 0.2, "4 C at 1.94 Å", -0.07, "between the dislocations"]]}, "structures_in_r²SCAN": {"about": "Of the main states. Atoms are given in Å from the guest, with z along the line, and at the core y normal to (0001). The crystal's nearest neighbours are 1.89 Å apart. A Löwdin charge depends on its basis, and suits only a comparison of the two places.", "clean_core": {"period_ang": 6.16, "in_6.16_ang_of_line": {"rings_of_3_4_5_or_7_atoms": {"5": 4, "7": 8}, "atoms_without_their_four_usual_neighbours": {"Si bonded to 3 C and 1 Si": 4}}, "shortest_and_longest_bonds_ang": {"Si–C": [1.83, 2.04], "Si–Si": [2.33, 2.33]}, "least_and_greatest_bond_angle_deg": [94, 134]}, "at_the_core": {"ang_from_the_core's_middle": 0.6, "side": "the extra half-plane's (compressed)", "clean_site's_Voronoi_volume_percent_over_the_crystal's": 11.0, "clean_site's_neighbours": {"C": 3, "Si": 1}, "electron's_potential_energy_at_the_clean_site_over_the_far_atoms'_eV": 0.26, "nearest_atoms": "3 C + 1 Si at 1.91–2.43 Å", "ang_off_its_site": 0.14, "host_atoms_that_moved_over_0.3_bonds": 0, "Lowdin_charge_e": 0.93, "moment_added_to_the_cell_muB": 2.0, "guest's_Hirshfeld_moment_muB": 2.08, "atoms": ["Cr 0.00 0.00 0.00", "C 0.85 -0.76 1.54", "C 0.25 1.90 -0.23", "C -0.42 -0.78 -1.79", "Si -2.14 0.02 1.16", "Si -2.15 -0.11 -1.85", "Si -0.61 2.47 1.31", "Si 2.62 -0.09 1.23", "Si 0.37 -2.60 1.33", "Si 0.59 0.06 -3.05", "C -2.99 -0.76 -0.32", "Si -0.61 2.48 -1.78", "Si 0.10 -2.58 -1.80", "Si 2.00 2.47 -0.28", "Si 0.59 0.07 3.20", "C -2.35 1.87 1.27", "C -0.71 -3.18 -0.21", "Si 2.68 0.04 -1.96"]}, "in_the_perfect_crystal": {"nearest_atoms": "4 C at 1.95–1.96 Å", "ang_off_its_site": 0.03, "host_atoms_that_moved_over_0.3_bonds": 0, "Lowdin_charge_e": 1.12, "moment_added_to_the_cell_muB": 2.0, "guest's_Hirshfeld_moment_muB": 1.94, "relaxation_volume_from_the_cell's_pressure_ang3": 3.0, "atoms": ["Cr 0.00 0.00 0.00", "C 0.93 -0.61 -1.60", "C 0.93 -0.61 1.60", "C -1.85 -0.61 0.00", "C 0.00 1.96 0.00", "Si 0.90 -2.49 -1.55", "Si 0.90 -2.49 1.55", "Si -1.79 -2.49 0.00", "Si 0.00 0.04 -3.09", "Si 0.00 0.04 3.09", "Si -2.68 0.04 1.55", "Si -2.68 0.04 -1.55", "Si 2.68 0.04 -1.54", "Si 2.68 0.04 1.54", "C 0.00 -3.11 0.00", "Si -0.89 2.55 -1.54", "Si -0.89 2.55 1.54", "Si 1.78 2.55 0.00"]}}, "run_times": ["r²SCAN relaxation of the host alone in the dipole's cell, with a search for lower electronic states, in our DFT code (896 atoms): 516 s on 32 vCPUs (AMD EPYC).", "a search of a defect's sites and shapes, with the learned potential PET-OMat, 2 runs (896 atoms): 143 to 206 s each on 16 vCPUs (Intel Xeon).", "r²SCAN relaxation of the defect in the dipole's cell, with a search for lower electronic states, in our DFT code, 17 runs (896 atoms): 56 to 164 s each on one H100.", "relaxations with a learned potential, and not DFT, 10 runs (896 atoms): 5 to 19 s each on one shared H100.", "r²SCAN relaxation of the host after the guest has left, in the dipole's cell, with a search for lower electronic states, in our DFT code, 2 runs (896 atoms): 33 to 42 s each on one H100.", "HSE06 single point of the defect in the dipole's cell, with a search for lower electronic states, in our DFT code, 6 runs (896 atoms): 127 to 249 s each on one H100.", "HSE06 single point of the host alone in the dipole's cell, with a search for lower electronic states, in our DFT code (896 atoms): 58 s on one H200.", "r²SCAN relaxation of carriers that the clean core traps, in the dipole's cell, with a search for lower electronic states, in our DFT code, 2 runs (896 atoms): 600 to 648 s each on 32 vCPUs (AMD EPYC).", "HSE06 single point of carriers that the clean core traps, in the dipole's cell, with a search for lower electronic states, in our DFT code (896 atoms): 62 s on one H200.", "dielectric-dependent r²SCAN hybrid single point of the defect in the dipole's cell, with a search for lower electronic states, in our DFT code (896 atoms): 180 s on one H100.", "dielectric-dependent r²SCAN hybrid single point of the host alone in the dipole's cell, with a search for lower electronic states, in our DFT code (896 atoms): 86 s on one H100.", "r²SCAN relaxation of the host alone in the perfect supercell, with a search for lower electronic states, in our DFT code (896 atoms): 455 s on 32 vCPUs (AMD EPYC).", "r²SCAN relaxation of the defect in the perfect supercell, with a search for lower electronic states, in our DFT code, 10 runs (896 atoms): 54 to 304 s each on one H100.", "HSE06 single point of the defect in the perfect supercell, with a search for lower electronic states, in our DFT code, 5 runs (896 atoms): 79 to 262 s each on one H100.", "HSE06 single point of the host alone in the perfect supercell, with a search for lower electronic states, in our DFT code (896 atoms): 61 s on one H200.", "dielectric-dependent r²SCAN hybrid single point of the defect in the perfect supercell, with a search for lower electronic states, in our DFT code (896 atoms): 127 s on one H100.", "dielectric-dependent r²SCAN hybrid single point of the host alone in the perfect supercell, with a search for lower electronic states, in our DFT code (896 atoms): 88 s on one H100."]}